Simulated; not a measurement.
{"material": "amorphous SiO₂/largely crystalline HfO₂ with an oxide layer of 75% Sr and 25% Sc", "family": "dipole layers between amorphous silica and largely crystalline hafnia", "design": {"dopant": "Sc", "codopant": "Sr", "share": 75}, "added_cations_1e14_per_cm2": {"Sc": 1.81, "Sr": 5.44}, "method": "Learned potentials made this structure. NEP89 quenched the two films, and PET-MAD relaxed them, and then, with every mass set to 25 u, melted the middle of the stack at 5000 K, held it at 3200 K for 4.5 ps, cooled it to 1400 K in 9 ps and then to 100 K, and relaxed it. r²SCAN at 500 eV (PAW, Γ point, dipole correction) then relaxed it for up to 12 steps, towards 0.12 eV/Å. Atoms tagged 0 stayed where the potentials put them, and those tagged 2 moved as one body. The undoped stacks' and crystalline oxides' values were calculated beforehand in the DFT code, with the same PAW files. A threshold shift is the vacuum step of a blank, which is the same stack with a layer of HfO₂, less this stack's.", "check_against_measurements": "This method missed its check: for six elements, differences between mean shifts were 0.32 V off, where 0.25 was allowed and predicting no change gives 0.44. That supports a large change's direction, and not its size. The other quantities are unchecked. Measured with Sc alone, in other stacks: −0.05 V for a whole film of its oxide, with fixed charge taken out (Adachi et al., ECS Transactions 11(4), 157, 2007). Measured with Sr alone, in other stacks: the most negative of five caps of unknown dose (Kirsch et al., Applied Physics Letters, 2008), whose shifts were 0.25 to 0.6 V in size (Sivasubramani et al., VLSI Symposium 2007).", "limits": "There is no silicon channel, gate metal or fixed charge, and the layer was put at the interface by hand. The potentials have no explicit long-range electrostatics. PET-MAD's energies favour large dipoles more than r²SCAN's do, so it probably exaggerates differences between layers. The slab's free faces can set its gap. The melt's height is fixed by an assumed volume for each oxide, which the added thickness mostly repeats.", "note": "This is one small glass. Its step scatters from glass to glass by 0.6 to 1.2 V, depending on the layer, so only the mean of many is a prediction. A state's shares are as the DFT code divides it among the atoms, and another division would give other shares.", "zero_of_the_shifts": "The blank only adds HfO₂ to HfO₂, which should shift nothing, yet its vacuum step lies 0.26 ± 0.05 V from that of the stack with no layer, for an unknown cause. So the zero of these shifts is unsure by about that much, and those from the blank were mostly more negative than the measured ones.", "threshold_shift_of_all_cells_V": {"mean": -0.955, "standard_error": 0.077, "cells": 127, "mean_from_the_stack_with_no_layer": -0.691}, "r2SCAN": {"vacuum_step_hafnia_less_silica_eV": 0.676, "slab_gap_eV": 3.52, "highest_filled_state_shares": {"O": 0.95, "Si": 0.0, "Hf": 0.04, "Sc": 0.0, "Sr": 0.01}, "lowest_empty_state_shares": {"O": 0.68, "Si": 0.27, "Hf": 0.0, "Sc": 0.0, "Sr": 0.04}, "threshold_shift_V": -1.41, "largest_force_left_eV_per_angstrom": 0.101, "dopants": {"Sc": {"effective_coordination_number": 5.47, "oxygen_bond_angstrom": 2.073, "share_of_its_oxygens_on_Si": 0.7, "share_of_its_oxygens_on_Hf": 0.3}, "Sr": {"effective_coordination_number": 4.78, "oxygen_bond_angstrom": 2.508, "share_of_its_oxygens_on_Si": 0.48, "share_of_its_oxygens_on_Hf": 0.59}}, "Si_O_Si_bridges": 42, "oxygens_on_one_Si": 12, "O_O_bonds": 0}, "structure_from_the_learned_potentials": {"cell_angstrom": [10.5, 10.5, 29.0], "elements": "O O Si O O O O O O O Si O O O Si Si O O Si Si O O Si Si O O Si O Si Si O Si Si Si Si Si O Si Si O Si O Si O O O O O Si O O O O O O Si O O O O O O O Si O O Si O O O O O O Hf Hf Hf O O O Hf O O O O O Hf O O O Hf Hf Hf O O O Hf O O O O O Hf O O O O O O O Hf O O O O Hf O Hf O O Hf Hf O O O Hf O O O O O Hf O Hf Hf Hf Hf O Hf O O O Hf O Hf O Sc O Sr Sr O Sr Sr O Sr O O O O Sc O Sr", "tags": "10100010110100101111011010000011100011111111101011110000100000100001011122112221211122111112122221211212212122121111121221112222222111121112222111111111111111111", "positions_angstrom": [[8.196, 8.649, 9.928], [10.096, 2.97, 6.037], [0.941, 9.65, 11.118], [10.276, 7.886, 8.161], [8.275, 9.634, 7.517], [0.673, 5.413, 7.279], [8.295, 4.749, 10.31], [6.567, 9.819, 5.372], [1.359, 6.359, 9.688], [1.274, 2.896, 12.419], [7.968, 6.648, 6.386], [7.305, 3.992, 12.811], [10.433, 0.871, 7.582], [6.603, 4.826, 8.378], [5.899, 4.842, 12.594], [10.237, 1.318, 6.027], [3.623, 1.63, 13.942], [0.142, 4.944, 13.694], [0.028, 1.901, 12.1], [2.554, 5.673, 10.556], [8.426, 7.992, 5.53], [3.715, 1.943, 11.129], [4.439, 2.175, 12.654], [3.906, 7.888, 7.936], [3.751, 6.737, 10.67], [9.047, 0.356, 5.403], [1.273, 0.52, 8.413], [5.052, 3.951, 6.557], [8.095, 9.594, 5.904], [8.754, 8.41, 8.469], [6.732, 2.714, 10.162], [3.748, 8.343, 10.863], [3.182, 2.648, 9.758], [2.573, 0.771, 5.873], [4.541, 2.48, 7.008], [5.128, 10.182, 6.038], [2.265, 8.8, 11.421], [0.94, 4.475, 12.413], [8.49, 9.193, 11.436], [5.787, 6.056, 13.616], [6.777, 4.322, 9.912], [4.873, 9.056, 11.692], [4.007, 1.624, 15.57], [2.921, 4.232, 9.892], [2.191, 5.45, 12.125], [2.347, 10.496, 7.309], [9.316, 2.084, 13.138], [4.578, 6.407, 7.788], [9.596, 3.855, 10.056], [0.12, 4.666, 11.001], [5.844, 5.129, 10.967], [9.711, 2.34, 10.695], [7.896, 7.128, 7.955], [5.435, 1.147, 6.719], [3.135, 2.264, 6.212], [9.962, 4.317, 7.0], [8.024, 0.214, 11.333], [4.354, 2.448, 8.614], [2.32, 7.533, 7.698], [6.473, 6.124, 6.029], [8.878, 5.3, 6.276], [1.109, 0.936, 5.192], [4.026, 8.807, 9.292], [0.96, 6.769, 8.173], [9.624, 3.639, 8.446], [4.681, 8.892, 6.923], [5.628, 5.337, 7.18], [1.883, 1.839, 9.192], [3.78, 10.468, 5.114], [10.125, 8.822, 11.556], [2.827, 0.891, 16.45], [0.901, 9.946, 9.532], [5.753, 5.603, 21.876], [7.008, 2.101, 23.457], [8.619, 2.256, 16.882], [3.224, 0.48, 18.448], [8.476, 5.605, 22.062], [5.754, 2.102, 21.875], [5.716, 0.352, 23.832], [8.689, 7.444, 16.642], [5.714, 7.358, 23.832], [10.247, 1.495, 17.889], [7.13, 4.286, 19.878], [1.773, 9.722, 18.662], [0.461, 3.854, 23.824], [9.592, 7.353, 22.35], [7.398, 6.06, 18.032], [9.563, 7.278, 20.231], [4.551, 3.962, 20.128], [0.236, 2.033, 19.664], [6.58, 10.241, 16.961], [7.01, 9.1, 23.457], [9.213, 8.9, 17.958], [3.228, 2.104, 22.072], [5.757, 9.098, 21.874], [9.591, 3.853, 22.349], [0.462, 0.353, 23.824], [5.338, 0.668, 15.689], [8.478, 9.102, 22.064], [4.711, 2.058, 18.355], [7.324, 2.026, 18.36], [4.34, 7.356, 22.362], [4.673, 9.54, 17.931], [8.158, 7.351, 23.88], [2.903, 3.853, 23.884], [4.281, 7.304, 20.168], [5.715, 3.856, 23.832], [1.862, 4.599, 17.337], [8.156, 3.853, 23.876], [1.753, 9.102, 23.457], [9.858, 3.773, 20.241], [0.461, 7.353, 23.824], [9.618, 0.315, 20.273], [8.264, 0.416, 16.199], [5.794, 5.82, 19.575], [9.338, 4.034, 17.825], [6.054, 2.509, 19.762], [0.504, 5.597, 21.868], [6.962, 10.079, 19.056], [1.754, 5.601, 23.456], [7.01, 5.603, 23.457], [4.684, 5.339, 17.962], [4.405, 0.276, 20.27], [10.138, 6.38, 17.817], [9.591, 0.354, 22.351], [3.226, 9.106, 22.071], [2.902, 0.354, 23.886], [3.227, 5.605, 22.07], [0.501, 2.101, 21.87], [8.157, 0.352, 23.879], [4.342, 0.354, 22.363], [10.129, 3.094, 15.608], [8.902, 5.389, 19.254], [8.58, 9.076, 19.749], [5.352, 9.019, 19.75], [4.343, 3.856, 22.36], [9.991, 8.229, 15.417], [0.095, 4.809, 16.525], [6.888, 7.652, 19.926], [0.503, 9.098, 21.869], [8.474, 2.102, 22.063], [1.755, 2.103, 23.456], [2.9, 7.353, 23.885], [3.495, 3.715, 18.05], [5.81, 1.342, 12.473], [8.786, 3.854, 14.301], [2.169, 2.25, 19.111], [0.392, 10.167, 16.537], [5.735, 0.316, 10.116], [6.885, 8.422, 16.157], [1.535, 7.638, 19.728], [9.765, 7.149, 13.428], [8.83, 5.718, 15.406], [6.032, 5.032, 15.963], [7.445, 3.205, 15.541], [4.128, 3.174, 16.112], [4.678, 3.761, 12.849], [0.803, 0.501, 11.972], [7.581, 2.09, 11.949], [7.856, 8.343, 12.6], [5.876, 8.541, 13.812]]}, "structure_after_r2SCAN": {"cell_angstrom": [10.5, 10.5, 29.0], "elements": "O O Si O O O O O O O Si O O O Si Si O O Si Si O O Si Si O O Si O Si Si O Si Si Si Si Si O Si Si O Si O Si O O O O O Si O O O O O O Si O O O O O O O Si O O Si O O O O O O Hf Hf Hf O O O Hf O O O O O Hf O O O Hf Hf Hf O O O Hf O O O O O Hf O O O O O O O Hf O O O O Hf O Hf O O Hf Hf O O O Hf O O O O O Hf O Hf Hf Hf Hf O Hf O O O Hf O Hf O Sc O Sr Sr O Sr Sr O Sr O O O O Sc O Sr", "tags": "10100010110100101111011010000011100011111111101011110000100000100001011122112221211122111112122221211212212122121111121221112222222111121112222111111111111111111", "positions_angstrom": [[8.202, 8.629, 9.929], [10.096, 2.97, 6.037], [0.936, 9.622, 11.123], [10.276, 7.886, 8.161], [8.275, 9.634, 7.517], [0.673, 5.413, 7.279], [8.288, 4.695, 10.338], [6.567, 9.819, 5.372], [1.379, 6.404, 9.691], [1.209, 2.866, 12.434], [7.968, 6.648, 6.386], [7.242, 3.892, 12.809], [10.433, 0.871, 7.582], [6.603, 4.826, 8.378], [5.851, 4.756, 12.621], [10.237, 1.318, 6.027], [3.559, 1.514, 13.976], [-0.189, 4.869, 13.403], [-0.026, 1.85, 12.149], [2.521, 5.658, 10.582], [8.426, 7.992, 5.53], [3.679, 1.93, 11.149], [4.377, 2.108, 12.708], [3.906, 7.888, 7.936], [3.735, 6.699, 10.738], [9.047, 0.356, 5.403], [1.273, 0.52, 8.413], [5.052, 3.951, 6.557], [8.095, 9.594, 5.904], [8.754, 8.41, 8.469], [6.746, 2.661, 10.139], [3.758, 8.305, 10.898], [3.183, 2.645, 9.771], [2.573, 0.771, 5.873], [4.541, 2.48, 7.008], [5.128, 10.182, 6.038], [2.281, 8.807, 11.428], [0.829, 4.432, 12.296], [8.488, 9.109, 11.462], [5.746, 5.973, 13.646], [6.766, 4.273, 9.921], [4.899, 8.993, 11.725], [3.814, 1.407, 15.64], [2.938, 4.233, 9.907], [2.087, 5.433, 12.14], [2.347, 10.496, 7.309], [9.264, 1.985, 13.188], [4.578, 6.407, 7.788], [9.562, 3.775, 10.04], [0.247, 4.544, 10.771], [5.803, 5.034, 10.984], [9.634, 2.286, 10.742], [7.896, 7.128, 7.955], [5.435, 1.147, 6.719], [3.135, 2.264, 6.212], [9.962, 4.317, 7.0], [7.99, 0.123, 11.397], [4.354, 2.448, 8.614], [2.32, 7.533, 7.698], [6.473, 6.124, 6.029], [8.878, 5.3, 6.276], [1.109, 0.936, 5.192], [4.034, 8.764, 9.316], [0.96, 6.769, 8.173], [9.624, 3.639, 8.446], [4.681, 8.892, 6.923], [5.628, 5.337, 7.18], [1.887, 1.841, 9.178], [3.78, 10.468, 5.114], [10.135, 8.765, 11.561], [2.615, 0.639, 16.458], [0.904, 9.946, 9.537], [5.418, 5.243, 21.968], [6.673, 1.741, 23.549], [8.335, 2.084, 16.858], [2.94, 0.151, 18.495], [8.141, 5.245, 22.155], [5.419, 1.742, 21.967], [5.381, -0.008, 23.924], [8.431, 7.236, 16.792], [5.379, 6.998, 23.924], [9.887, 1.327, 17.987], [6.821, 3.917, 19.924], [1.456, 9.423, 18.657], [0.126, 3.494, 23.916], [9.257, 6.994, 22.442], [7.133, 5.769, 18.105], [9.188, 6.968, 20.344], [4.271, 3.583, 20.198], [-0.05, 1.69, 19.779], [6.382, 10.135, 17.167], [6.675, 8.74, 23.549], [8.846, 8.713, 18.1], [2.893, 1.744, 22.164], [5.422, 8.739, 21.966], [9.256, 3.494, 22.441], [0.127, -0.007, 23.917], [5.16, 0.478, 15.801], [8.143, 8.743, 22.156], [4.423, 1.7, 18.462], [6.924, 1.65, 18.211], [4.005, 6.996, 22.454], [4.444, 9.265, 17.989], [7.823, 6.992, 23.972], [2.568, 3.494, 23.976], [3.961, 6.952, 20.25], [5.38, 3.496, 23.924], [1.609, 4.373, 17.634], [7.82, 3.494, 23.968], [1.418, 8.742, 23.549], [9.537, 3.42, 20.32], [0.126, 6.993, 23.917], [9.311, -0.016, 20.364], [8.012, 0.243, 16.18], [5.474, 5.494, 19.675], [8.995, 3.797, 17.924], [5.797, 2.131, 19.822], [0.169, 5.238, 21.96], [6.604, 9.909, 19.351], [1.419, 5.241, 23.548], [6.675, 5.244, 23.549], [4.41, 5.03, 18.067], [3.957, -0.122, 20.355], [9.884, 6.166, 18.025], [9.256, -0.006, 22.443], [2.891, 8.746, 22.164], [2.567, -0.006, 23.979], [2.892, 5.245, 22.162], [0.166, 1.742, 21.962], [7.822, -0.008, 23.971], [4.007, -0.006, 22.455], [9.946, 2.972, 15.672], [8.57, 5.088, 19.4], [8.212, 8.778, 19.895], [4.998, 8.692, 19.83], [4.008, 3.496, 22.452], [9.738, 8.1, 15.613], [-0.148, 4.592, 16.79], [6.543, 7.344, 19.964], [0.168, 8.739, 21.962], [8.139, 1.743, 22.155], [1.42, 1.743, 23.548], [2.565, 6.994, 23.977], [3.227, 3.391, 18.21], [5.754, 1.3, 12.476], [8.683, 3.817, 14.358], [1.877, 1.897, 19.173], [0.084, 10.015, 16.654], [5.73, 0.264, 10.18], [6.698, 8.265, 16.312], [1.139, 7.334, 19.744], [9.779, 7.153, 13.586], [8.855, 5.561, 15.524], [5.666, 4.81, 16.008], [7.252, 3.144, 15.527], [3.876, 2.94, 16.234], [4.612, 3.698, 12.923], [0.767, 0.464, 11.985], [7.558, 2.022, 11.988], [7.874, 8.227, 12.614], [5.908, 8.485, 13.911]]}, "run_times": ["melt and quench of 2 cells with the learned potential PET-MAD, 64 runs (161 atoms): 1,983 to 5,101 s each on 4 vCPUs (AMD EPYC, Intel Xeon).", "r²SCAN relaxation, 127 runs (161 atoms): 94 to 748 s each on 16 vCPUs (AMD EPYC, Intel Xeon).", "HSE06 single point, 4 runs (161 atoms): 388 to 964 s each on 16 vCPUs (AMD EPYC, Intel Xeon)."]}